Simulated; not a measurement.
{"formula": "InGaAl2O6", "space_group": "C2/c", "property": "band gap", "method": {"name": "HSE06, without phonons or spin–orbit coupling, but for the values that name the coupling", "program": "dft", "known_error": "In our tests on 31 oxides and halides of Zn, Cd, Ga, In, Ge, Sn or Sb, HSE06's gap was nearly always narrower than the measured one, by 0.55 eV on average."}, "structure": {"cell": {"a": 8.796, "b": 10.137, "c": 5.746, "beta": 115.26}, "sites": [["In", "4e", 0, 0.1039, 0.25], ["Ga", "4e", 0, 0.8022, 0.25], ["Al", "8f", 0.1332, 0.4234, 0.1808], ["O", "8f", 0.109, 0.252, 0.0839], ["O", "8f", 0.1161, 0.4431, 0.4733], ["O", "8f", 0.1305, 0.073, 0.6706]], "relaxed_in": "r²SCAN", "starting_structure": "a calculated one from the Alexandria database"}, "values": {"band_gap_eV": 3.54, "gap_type": "direct", "valence_top_at": "Γ", "conduction_bottom_at": "Γ", "least_direct_gap_eV": 3.54, "band_gap_with_spin_orbit_eV": 3.55}, "ground_state": {"method": "r²SCAN", "program": "dft", "energy_above_hull_meV_per_atom": 104, "band_gap_eV": 2.48, "magnetic_order": "none"}, "notes_on_the_results": {"notes": ["The gap with spin–orbit coupling is HSE06's, plus the 0.01 eV that the coupling adds to the gap in r²SCAN on this structure."]}, "run_times": {"this_property": ["HSE06 single point with band energies (20 atoms, 36 k-points, bands at 2 k-points): 19 s on 16 vCPUs (AMD EPYC).", "r²SCAN+SOC single point with band energies (20 atoms, 36 k-points, with a search for the band edges over many further k-points): 9 s on 16 vCPUs (AMD EPYC).", "Together these used 7.5 vCPU-minutes.", "Of these, the runs added for a study of the band edges with spin–orbit coupling (methods run: r²SCAN+SOC) used 2.4 vCPU-minutes.", "A calculation may also rest on runs that weren't added for it."]}}